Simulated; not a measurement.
{"formula": "Sc7Sn", "space_group": "Fm-3m", "property": "relaxed structure and formation energy", "method": {"name": "r²SCAN", "program": "dft", "known_error": "On alloys and other crystals with few anions or none in our tests, it missed measured formation enthalpies by 0.05 eV per atom and volumes by 1.5% on average. Its competing phases and elements may have used any of our builds. Put on one zero, their energies agreed within 0.13 meV per atom in nine of ten, but about one magnetic run in fifty ended in another state."}, "notes": ["A learned potential took the relaxation's first steps, and DFT finished it. No distortion of lower symmetry was looked for, except any that an order of spins or orbitals brings, so the crystal may be unstable against one.", "The values with spin–orbit coupling rest on a further run, with no atom moved and the spins started along c. All the others leave it out.", "The hull is built from a list of measured and predicted phases of these elements, in the same method. Most of those were relaxed by a learned potential and then loosely by DFT, which in a few left the potential's cell as it was.", "In our tests the cohesive energies of 22 transition metals missed by 0.4 eV per atom on average, and a compound carries its elements' errors in proportion.", "The states at the Fermi level are averaged over about 0.1 eV.", "A label such as Sc1 counts that element's sites, in the structure's order.", "The formation energy is relative to hcp Sc (ferromagnetic in r²SCAN, unlike the real metal; the moments lower that metal by about 40 meV per Sc atom) and grey Sn.", "Our list of phases has no other structure of this formula, so none was compared.", "r²SCAN puts grey tin, the reference for Sn, about 0.1 eV per atom too far below white tin, the metal (against the real difference in Mehl et al., arXiv:2010.07168). So a metal's formation energy can be about 0.1 eV too high for each Sn atom, as our fit to measured intermetallics also finds, with a wide scatter. That changes its energy above the hull only where elemental Sn is a competing phase.", "r²SCAN can give a metal moments that are too large, or that the real one lacks, and can choose the wrong order."], "caution": "Some of these results are doubtful; see the notes after them.", "structure": {"cell": {"a": 9.171}, "sites": [["Sc", "4a", 0, 0, 0], ["Sc", "24d", 0, 0.25, 0.25], ["Sn", "4b", 0.5, 0.5, 0.5]], "relaxed_in": "r²SCAN", "before_relaxation": {"source": "a calculated one from the Alexandria database", "space_group": "Fm-3m", "cell": {"a": 9.124}, "sites": [["Sc", "4a", 0, 0, 0], ["Sc", "24d", 0, 0.25, 0.25], ["Sn", "4b", 0.5, 0.5, 0.5]]}}, "values": {"formation_energy_eV_per_atom": -0.159, "energy_above_hull_meV_per_atom": 96, "cohesive_energy_eV_per_atom": 4.09, "band_gap_eV": 0.0, "states_at_fermi_level_per_eV_per_atom": 0.71, "unenhanced_sommerfeld_coefficient_mJ_per_K2_per_mol_of_atoms": 1.67, "density_g_per_cm3": 3.73, "volume_Å3_per_atom": 24.1, "magnetic_order": "antiferromagnetic", "kind_of_order_is_decided_in_this_method": false, "net_moment_μB_per_formula_unit": 0.0, "formation_energy_with_spin_orbit_eV_per_atom": -0.159, "band_gap_with_spin_orbit_eV": 0.0, "states_at_fermi_level_with_spin_orbit_per_eV_per_atom": 0.71, "dimensions_of_bonding": 3, "is_polar": false, "nearest_neighbours_Å": {"Sc–Sc": 3.24, "Sc–Sn": 3.24}, "neighbours": {"Sc1": "12 Sc at 3.24 Å [cuboctahedron]", "Sc2": "10 Sc at 3.24 Å and 2 Sn at 3.24 Å [cuboctahedron]", "Sn": "12 Sc at 3.24 Å [cuboctahedron]"}, "lowest_mixture_of_other_formulas": [{"formula": "Sc3Sn", "space_group": "P6_3/mmc", "share_of_atoms": 0.5, "formation_energy_eV_per_atom": -0.509, "structure_is_from": "the Materials Project"}, {"formula": "Sc", "share_of_atoms": 0.5}], "energy_above_that_mixture_meV_per_atom": 96}, "notes_on_the_results": {"notes": ["The magnetic order is undecided, since the lowest states are too close to rank with confidence."]}, "run_times": {"relaxation_and_ground_state": ["The learned potential PET-MAD, first guess at the structure, which DFT may not use (8 atoms): 13 s on 4 vCPUs (AMD EPYC).", "r²SCAN single point, 7 runs: from 5 s (8 atoms, 6×6×6 k-mesh, light settings) to 54 s (16 atoms, 108 k-points, spin-polarised, light settings) on 4 vCPUs, summing to 2.1 min.", "r²SCAN single point, 3 runs (spin-polarised): from 9 s (8 atoms, 6×6×6 k-mesh, light settings) to 48 s (16 atoms, 108 k-points, light settings) on 16 vCPUs (AMD EPYC), summing to 85 s.", "r²SCAN relaxation (8 atoms, 6×6×6 k-mesh, spin-polarised, 4 steps): 6 s on 16 vCPUs (AMD EPYC).", "r²SCAN single point, 3 runs (spin-polarised, light settings): from 31 s (8 atoms, 6×6×6 k-mesh) to 2.9 min (16 atoms, 108 k-points) on 4 vCPUs, summing to 5.9 min.", "r²SCAN single point (8 atoms, 6×6×6 k-mesh, spin-polarised, light settings): 43 s on 16 vCPUs (AMD EPYC).", "r²SCAN single point with band energies (16 atoms, 256 k-points, bands at 78 k-points, spin-polarised): 39 s on 16 vCPUs (AMD EPYC).", "r²SCAN single point with density of states (16 atoms, 64 k-points, 512-point k-mesh for the density of states, spin-polarised): 24 s on 16 vCPUs (AMD EPYC).", "r²SCAN+SOC single point with density of states (16 atoms, 64 k-points, 512-point k-mesh for the density of states): 87 s on 16 vCPUs (AMD EPYC).", "Together these used 1.8 vCPU-hours."]}}